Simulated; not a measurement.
{"formula": "Yb(OH)2Cl", "space_group": "P2_1/m", "property": "magnetic ordering temperature, exchange couplings and magnons", "method": {"name": "r²SCAN+rVV10 fit to collinear orders' energies, with a classical Monte Carlo", "program": "The DFT code and UppASD 6.0.2", "known_error": "Our tests had too few crystals with such spins to give its error."}, "notes": ["The couplings are from the energies of collinear orders, with the relaxed crystal held. 17 runs were made, in cells of up to 24 atoms. The k-meshes have 64 to 140 points.", "The Curie–Weiss temperature is much rougher than an ordering temperature, and can have the wrong sign where couplings compete.", "With the same couplings, quantum spins S would have mean-field and Curie–Weiss temperatures (S + 1)/S times as large as these classical ones.", "The remaining notes are on the crystal's structure and ground state.", "r²SCAN binds trivalent Yb too weakly, by about 0.6 eV for each Yb atom beyond its usual error, and divalent YbCl₂ by 0.4, in our tests against measurement. It also puts Yb's filled 4f levels too high, which narrows the gap of a compound of divalent Yb or closes it.", "Beside the open 4f shell of trivalent Ce, Eu or Yb, the gap in r²SCAN+rVV10 usually opens at the 4f levels, and was 4 to 8 times too narrow in our tests on five oxides.", "r²SCAN+rVV10 can choose the wrong magnetic order, or give one to a crystal that really has none."], "caution": "Some of these results are doubtful; see the notes after them.", "values": {"neel_temperature_K": null}, "structure": {"cell": {"a": 6.097, "b": 3.532, "c": 6.545, "beta": 105.83}, "sites": [["Yb", "2e", 0.2162, 0.25, 0.3903], ["O", "2e", 0.0492, 0.25, 0.6628], ["O", "2e", 0.6062, 0.25, 0.4104], ["H", "2e", 0.1424, 0.25, 0.8087], ["H", "2e", 0.6257, 0.25, 0.2683], ["Cl", "2e", 0.7269, 0.25, 0.925]], "relaxed_in": "r²SCAN+rVV10", "starting_structure": "a measured one from the Crystallography Open Database"}, "ground_state": {"method": "r²SCAN+rVV10", "program": "dft", "energy_above_hull_meV_per_atom": 0, "magnetic_order": "antiferromagnetic"}, "notes_on_the_results": {"notes": ["Because of the f moments of Yb, none of the figures below is given as a value.", "They are fitted to E = −Σ J e·e over pairs of unit vectors, so a positive J favours parallel spins. There are 7 couplings, out to 7.0 Å, which take in those of longer bonds. Of the couplings, 2 are too small to tell from none, and taken as none. The fit has no separate term for 2 bonds within that reach. The fit misses the energies by 0.01 meV per spin, where those energies span 1.6 meV per spin. The spins are Yb 1.0 μB, by the orders' net moments. Spin–orbit coupling is left out, and the functional describes the f moments of Yb badly, so what follows may be far from the truth.", "The chief couplings in meV, each with the first atom's number of such neighbours and how their spins lie: Yb–Yb +0.45 (2 at 3.53 Å, parallel), −0.56 (2 at 3.77 Å, opposed), −0.10 (2 at 3.80 Å, opposed), +0.01 (2 at 6.10 Å, parallel), +0.01 (4 at 7.05 Å, parallel).", "All of one atom's couplings add up to: Yb +2.28 meV. In such a sum each counts as positive where it favours this order. In the model, parallel spins lie 1.3 meV per spin above this order, with the structure held.", "In the model this order is stable against every small turn, so no spiral, canting or other order lies lower.", "In a classical Monte Carlo (UppASD) it orders at 3.5 K, against 8.8 K in mean field. In one direction its order has next to no stiffness, since its layers or chains are hardly coupled or since couplings cancel, and a lone layer or chain of such spins never quite orders. So the Monte Carlo's figure is only an estimate: the temperature at which the order spreads across the finite sample that was simulated, or across one of its layers. Whether and where the real crystal orders would depend on its anisotropy and on quantum fluctuations, which are left out. The Curie–Weiss temperature is −1.4 K.", "Magnons, by UppASD's linear spin-wave theory without anisotropy: their band is 6.4 meV wide, and long waves travel at 1.4 km/s in the fastest direction. The long waves' speed in the slowest direction couldn't be settled."]}, "run_times": {"this_property": ["r²SCAN+rVV10 single point, 17 runs (spin-polarised): from 27 s (12 atoms, 140 k-points) to 68 s (24 atoms, 70 k-points) on 16 vCPUs (AMD EPYC), summing to 13 min.", "UppASD, classical Heisenberg Monte Carlo temperature scan with the model's ground state and spin waves (2 spins and 12 couplings per cell, supercells of some thousands of spins): 24 s on 16 vCPUs (AMD EPYC).", "Together these used 3.7 vCPU-hours."]}}